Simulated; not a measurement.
{"formula": "MgSe", "space_group": "Fm-3m", "property": "point defect", "of": {"defect": "Zn on Mg's site"}, "method": {"name": "HSE06 supercell at one k-point, with the atoms held where r²SCAN left them after a search in PBEsol, and corrected for its size", "program": "VASP 6.6.1, with our DFT code for the band gap and the permittivities, and pydefect 0.10.1 for the correction", "known_error": "This sort of defect wasn't checked systematically, but donors' levels deeper than 0.1 eV were 0.3 eV from measured ones on average, and anion vacancies' 0.5 eV; it binds localised holes less deeply than our study in r²SCAN, by up to 2 eV in the widest gaps."}, "notes": ["Charges from +2 to −2 were calculated, in a supercell of 54 atoms whose images lie 11.6 Å apart. There, at one mean-value k-point, away from Γ, VASP relaxed twelve defect structures with PBEsol, and then, with r²SCAN, the best at each charge that the defect held. A relaxation stops, often at its first step in the second functional, once it is predicted to gain under 4 meV more in the first or 8 meV in the second, and that gain is counted. One that runs out of steps may have up to 50 meV left. The size correction (after Kumagai and Oba) uses a static permittivity of 17.2.", "An electron that might trap itself beside it wasn't sought. Only the nearest neighbours are listed, so longer bonds may be left out.", "The remaining notes are on the crystal's structure and ground state.", "A real form can lie above another if it is made at high pressure or temperature. DFT can also misrank two forms, as r²SCAN puts rutile above anatase, and hcp Co above bcc.", "The gap in r²SCAN is typically 20 to 30% too narrow, by our tests."], "caution": "Some of these results are doubtful; see the notes after them.", "values": {"host_band_gap_eV": 2.66, "stable_charges": [0], "transition_levels": []}, "structure": {"cell": {"a": 5.473}, "sites": [["Mg", "4a", 0, 0, 0], ["Se", "4b", 0.5, 0.5, 0.5]], "relaxed_in": "r²SCAN", "starting_structure": "a measured one from the Crystallography Open Database"}, "ground_state": {"method": "r²SCAN", "program": "our DFT code", "energy_above_hull_meV_per_atom": 11, "magnetic_order": "none"}, "notes_on_the_results": {"notes": ["VASP then ran HSE06 on three of the defect's structures and on the perfect cell, with the atoms held. Those are the states that were stable in r²SCAN or might become so, and the hybrid hasn't tested any other charge. The valence-band top is the perfect cell's highest level, moved by r²SCAN's step from its k-point to the true top, and the gap of 2.7 eV is HSE06's by our DFT code.", "The defect is neutral at every Fermi level, with no level found in the gap. No positive state was found to be stable in the gap (though the crossing (+1/0) lies only 0.18 eV inside the valence band). No negative state was found to be stable in the gap (though the crossing (0/−1) lies only 0.23 eV inside the conduction band).", "Counting from the valence-band top, the study from r²SCAN's energies, in the same gap, has (+1/0) at 0.07 eV. That study's energy at a charge of +1 isn't plain r²SCAN's, whose self-interaction tends to spread a carrier. The trapped hole's energy is taken from its orbital, as calculated in the same structure without that carrier.", "At a charge of 0, it has 6 Se at 2.69 Å, where Mg had 6 Se at 2.74 Å.", "HSE06 often makes so wide a gap too narrow, by a few tenths of an eV or, in the widest, by over 2 eV, so levels may lie further from one edge or both than is given, and one just inside the true gap may be missed.", "The remaining notes are on the crystal's structure and ground state.", "The crystal lies 11 meV per atom above another structure of this formula, one from the Materials Project in space group P6_3mc."]}, "run_times": {"this_property": ["Our DFT code, r²SCAN single point (2 atoms, 6×6×6 k-mesh): 4 s on 4 vCPUs (AMD EPYC).", "Our DFT code, HSE06 single point with band energies (2 atoms, 6×6×6 k-mesh, bands at 1 k-point): 6 s on 16 vCPUs (AMD EPYC).", "Our DFT code, r²SCAN single point with band energies (2 atoms, 432 k-points, bands at 4 k-points): 6 s on 4 vCPUs (AMD EPYC).", "Our DFT code, r²SCAN DFPT Γ-point phonons, permittivity and Born charges with their ground state (2 atoms, 6×6×6 k-mesh, further k-points of its own for the field's response): 9 s on 4 vCPUs (Intel Xeon).", "pydefect, finite-size charge corrections, 19 runs: 2 to 4 s each on 4 vCPUs, summing to 56 s.", "Its runs, timed or not, include those on the perfect crystal, and the semilocal search for the defect's structures."]}}